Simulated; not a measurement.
{"formula": "Ti2Fe2RuIrGa2", "space_group": "P-4m2", "property": "magnetic ground state among collinear orders", "method": {"name": "r²SCAN", "program": "dft", "known_error": "On metals of V to Ni other than oxides and halides in our tests, it told rightly whether a magnet has a net moment or is an antiferromagnet in 82 of 96, made strong magnets' net moments 14% too large on average, and gave moments to 13 of 22 that have no magnetic order. Its competing phases and elements may have used any of our builds. Put on one zero, their energies agreed within 0.13 meV per atom in nine of ten, but about one magnetic run in fifty ended in another state."}, "notes": ["The moments are spins alone, and a site's is that within a sphere whose radius is about 0.4 of its atom's shortest bond.", "A label such as Fe1 counts that element's sites, in the structure's order.", "The values with spin–orbit coupling rest on a further run, with no atom moved and the spins started along c. All the others leave it out.", "The polarisation is averaged over about 0.1 eV.", "Moments that are too large can reverse the polarisation's sign, as they do in iron.", "r²SCAN puts the magnetic metals Cr, Fe and Co too low in energy beside many of their compounds, so one that has been made can seem unstable, most of all where that element is among its competing phases.", "In our tests r²SCAN made most magnetic metals' net moments too large, a few by over half. A weak moment can be several times too large, and even a large one may not be real."], "caution": "Some of these results are doubtful; see the notes after them.", "values": {"magnetic_order": "ferrimagnetic", "kind_of_order_is_decided_in_this_method": true, "net_moment_μB_per_formula_unit": 0.53, "magnetisation_T": 0.059, "site_moments_μB": {"Ti": [0.06, -0.03, -0.08], "Fe1": 0.05, "Fe2": [2.23, -1.21], "Ru": 0.03}, "spin_polarisation_at_fermi_level_percent": 0, "with_spin_orbit": {"sizes_of_spin_moments_μB": {"Fe": {"from": 0.05, "to": 2.23}}, "net_spin_moment_μB_per_formula_unit": 0.55}, "without_it_on_the_same_k_points": {"sizes_of_spin_moments_μB": {"Fe": {"from": 0.05, "to": 2.24}}, "net_spin_moment_μB_per_formula_unit": 0.54}, "list_of_orders": [{"order": "the ground state's order (spins opposed in half of the Fe2–Fe2 pairs at 4.26 Å and all at 5.89 Å)", "energy_meV_per_magnetic_atom": -72}, {"order": "spins opposed in half of the Fe2–Fe2 pairs at 4.26 Å and none at 5.89 Å", "energy_meV_per_magnetic_atom": -33}, {"order": "parallel spins on Fe2 with Fe1 opposed (2.2 μB on Fe)", "energy_meV_per_magnetic_atom": 0}, {"order": "spins opposed in none of the Fe2–Fe2 pairs at 4.26 Å and all at 5.89 Å (2.2 μB on Fe)", "energy_meV_per_magnetic_atom": 13.5}, {"order": "spins opposed in all of the Fe2–Fe2 pairs at 4.26 Å and none at 5.89 Å (2.3 μB on Fe)", "energy_meV_per_magnetic_atom": 37}]}, "structure": {"cell": {"a": 4.225, "c": 5.951}, "sites": [["Ti", "2g", 0, 0.5, 0.2421], ["Fe", "1a", 0, 0, 0], ["Fe", "1c", 0.5, 0.5, 0.5], ["Ru", "1b", 0.5, 0.5, 0], ["Ir", "1d", 0, 0, 0.5], ["Ga", "2g", 0, 0.5, 0.7548]], "relaxed_in": "r²SCAN", "starting_structure": "a calculated one from the Open Quantum Materials Database"}, "ground_state": {"method": "r²SCAN", "program": "dft", "energy_above_hull_meV_per_atom": 70}, "notes_on_the_results": {"notes": ["By their coarse meshes of k-points, the list's energies can be several meV off.", "Spins are opposed in half of the Fe2–Fe2 pairs at 4.22 Å and in all at 5.95 Å.", "This is the lowest state found from 12 collinear starts. The list's distances and energies, per magnetic atom, are from rougher runs with fewer k-points, on the structure relaxed from parallel spins. With the two compared states relaxed and with the full k-points, this state lies 100 meV per magnetic atom below parallel spins. The list leaves out further states, from +74 up. The atoms that count as magnetic here are half of the Fe.", "In its magnetic order, a distortion strains the crystal by up to 0.3% and shifts atoms by up to 0.03 Å, which is averaged out in the structure that is given."]}}